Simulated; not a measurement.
{"title": "Ni dissolved in ScAl", "series": ["Guests in ScAl, on the Al site", "Guests in ScAl, on the Sc site", "Ni in intermetallic compounds, on a host atom's site"], "method": "Plane-wave PAW DFT in our DFT code, in a neutral periodic cell of the ideal crystal, of fixed size, at 0 K, with no zero-point energy or spin–orbit coupling. The learned potential PET-OMat-S 1.0 proposed starting structures, and gives none of the values. r²SCAN relaxed them with quicker settings: a 2×2×2 k-mesh, a smearing of 0.2 eV, coarser grids, larger cores for a host's late metals, and plane waves that fade out around 390 eV. r²SCAN's energies are single points at those structures, on a 5×5×5 mesh (interpolated from a coarser one) with that cutoff at 510 eV and a search for lower electronic and magnetic states, and are extrapolated from a smearing of 0.1 eV to none. PBEsol, RPBE and optB86b-vdW gave single points on the coarse mesh, with spin only where r²SCAN has moments and with those structures stretched to each one's own lattice, and take r²SCAN's correction for the mesh.", "definitions": "A solution energy is that of putting one guest atom in the crystal, and is positive where that costs energy. The guest comes from face-centred cubic Ni, whose atoms' moments, in μB, are 0.7 in r²SCAN, 0.6 in PBEsol, 0.7 in RPBE and 0.6 in optB86b-vdW. A removed host atom goes to a reservoir at either of two limits. Each is where the host meets that pure element (hexagonal close-packed Sc; face-centred cubic Al) or, if that comes first, where the other element's vacancies cost nothing. Each method has its own limits, which are named as in r²SCAN. These are outer bounds, which ignore antisites, the host's other compounds and any that the guest would form. A relaxation volume is by how much the defect would swell a free crystal, from the cell's pressure. The strain energy is roughly what that swelling would take off the solution energy, and hasn't been taken off. A route's highest saddle includes the making of any vacancy, and so is its activation energy in equilibrium, along its easiest direction. Routes and sites that aren't listed aren't compared, and may be lower.", "known_errors": "These solution energies haven't been checked against measurements. In compounds, activation energies were on average 51% off the measured ones, and 9 of 10 were too high. That misses our mark for the values. In tests, a final mesh 1.6 times as dense moved 9 solution energies by 0.03 eV on average (0.9% of their size, and 0.06 eV at most). Cells of twice the size moved 15 solution energies by 0.05 eV on average (1.4% of their size, and 0.19 eV at most). VASP in our DFT code's place moved 9 solution energies by 0.01 eV on average (0.3% of their size, and 0.03 eV at most).", "doubts": ["Some of these results are doubtful; see the notes after them."], "host": {"name": "ScAl", "structure": "CsCl type", "space_group": "Pm-3m (221)", "r²SCAN lattice constants, Å": [3.371, 3.371, 3.371], "r²SCAN bulk modulus, GPa": 81, "supercell": "108 sites, at least 14.3 Å from their images", "formation energy, eV per atom": {"r²SCAN": -0.49, "PBEsol": -0.47, "RPBE": -0.43, "optB86b-vdW": -0.48}, "r²SCAN mean Bader charges, e": {"Sc": 1.28, "Al": -1.28}, "r²SCAN chemical potentials, in eV from the pure elements'": {"Sc-rich": {"Sc": 0.0, "Al": -0.98}, "Al-rich": {"Sc": -0.98, "Al": 0.0}}}, "sites": {"on the Sc site": {"solution energy, eV": {"against pure Sc": {"r²SCAN": 0.4, "PBEsol": 0.36, "RPBE": 0.19, "optB86b-vdW": 0.34}, "Sc-rich": {"r²SCAN": 0.4, "PBEsol": 0.36, "RPBE": 0.19, "optB86b-vdW": 0.34}, "Al-rich": {"r²SCAN": -0.59, "PBEsol": -0.57, "RPBE": -0.68, "optB86b-vdW": -0.61}}, "agreement": "r²SCAN, PBEsol, RPBE and optB86b-vdW put its value against pure Sc from 0.19 to 0.40 eV, a spread of 53% of r²SCAN's value.", "in r²SCAN": {"guest's nearest atoms' distances, Å": {"Al": [2.56, 2.56, 2.56, 2.56, 2.56, 2.57, 2.57, 2.57]}, "guest's Bader charge, e": -1.84, "guest's Bader volume, Å³": 20.6, "guest's moment, μB": 0.0, "relaxation volume, Å³": -10.7, "those distances in the perfect crystal, Å": {"Al": [2.92, 2.92, 2.92, 2.92, 2.92, 2.92, 2.92, 2.92], "Sc": [3.37, 3.37, 3.37, 3.37, 3.37, 3.37]}, "guest's distance from the site, Å": 0.02, "largest move of a host atom, Å": 0.36, "strain energy of the fixed cell, eV": 0.01, "atoms around the guest (x y z from it, Å)": "Al -1.48 -1.47 1.48; Al -1.48 -1.47 -1.49; Al 1.49 -1.47 1.48; Al 1.49 -1.47 -1.49; Al -1.47 1.49 1.48; Al -1.47 1.49 -1.48; Al 1.49 1.49 1.47; Al 1.48 1.49 -1.48; Sc 0.01 -3.42 0.00; Sc -3.43 0.01 0.00; Sc 0.01 0.01 3.43; Sc 0.01 0.01 -3.44; Sc 3.45 0.01 0.00; Sc 0.01 3.45 0.00"}}, "on the Al site": {"solution energy, eV": {"against pure Al": {"r²SCAN": 0.2, "PBEsol": 0.31, "RPBE": 0.11, "optB86b-vdW": 0.24}, "Sc-rich": {"r²SCAN": -0.78, "PBEsol": -0.62, "RPBE": -0.75, "optB86b-vdW": -0.71}, "Al-rich": {"r²SCAN": 0.2, "PBEsol": 0.31, "RPBE": 0.11, "optB86b-vdW": 0.24}}, "agreement": "r²SCAN, PBEsol, RPBE and optB86b-vdW put its value against pure Al from 0.11 to 0.31 eV, a spread of 100% of r²SCAN's value.", "in r²SCAN": {"guest's nearest atoms' distances, Å": {"Sc": [2.84, 2.84, 2.84, 2.84, 2.84, 2.84, 2.85, 2.85], "Al": [3.38, 3.38, 3.38, 3.38, 3.39, 3.39]}, "guest's Bader charge, e": -1.5, "guest's Bader volume, Å³": 23.1, "guest's moment, μB": 0.83, "relaxation volume, Å³": -5.5, "those distances in the perfect crystal, Å": {"Sc": [2.92, 2.92, 2.92, 2.92, 2.92, 2.92, 2.92, 2.92], "Al": [3.37, 3.37, 3.37, 3.37, 3.37, 3.37]}, "guest's distance from the site, Å": 0.01, "largest move of a host atom, Å": 0.08, "strain energy of the fixed cell, eV": 0.0, "atoms around the guest (x y z from it, Å)": "Sc -1.64 -1.64 1.64; Sc -1.64 -1.64 -1.64; Sc 1.65 -1.64 1.64; Sc 1.65 -1.64 -1.64; Sc -1.64 1.65 1.64; Sc -1.64 1.65 -1.64; Sc 1.64 1.65 1.64; Sc 1.64 1.65 -1.64; Al 0.00 -3.38 0.00; Al -3.38 0.00 0.00; Al 0.00 0.00 3.38; Al 0.00 0.00 -3.38; Al 3.39 0.00 0.00; Al 0.00 3.39 0.00"}}}, "compared": {"Sc-rich": {"lowest of these sites": {"r²SCAN": "Al site", "PBEsol": "Al site", "RPBE": "Al site", "optB86b-vdW": "Al site"}, "each route's highest saddle over the guest on its lowest site, eV": {"by Sc vacancies": {"r²SCAN": 4.16, "PBEsol": 3.98, "RPBE": 3.46, "optB86b-vdW": 3.81}, "by Al vacancies": {"r²SCAN": 2.75, "PBEsol": 2.72, "RPBE": 2.33, "optB86b-vdW": 2.55}}, "lowest of these routes": {"r²SCAN": "by Al vacancies", "PBEsol": "by Al vacancies", "RPBE": "by Al vacancies", "optB86b-vdW": "by Al vacancies"}}, "Al-rich": {"lowest of these sites": {"r²SCAN": "Sc site", "PBEsol": "Sc site", "RPBE": "Sc site", "optB86b-vdW": "Sc site"}, "each route's highest saddle over the guest on its lowest site, eV": {"by Sc vacancies": {"r²SCAN": 1.99, "PBEsol": 2.06, "RPBE": 1.65, "optB86b-vdW": 1.81}, "by Al vacancies": {"r²SCAN": 4.52, "PBEsol": 4.53, "RPBE": 3.98, "optB86b-vdW": 4.36}}, "lowest of these routes": {"r²SCAN": "by Sc vacancies", "PBEsol": "by Sc vacancies", "RPBE": "by Sc vacancies", "optB86b-vdW": "by Sc vacancies"}}}, "notes_on_the_results": {"doubts": ["In r²SCAN the guest and a vacancy on the Sc sites still repel by 0.43 eV when 5.84 Å apart. If that comes from the cell's size, that site's solution, binding and activation energies are off by up to as much.", "The route by Sc vacancies has doubts, which its own record lists.", "The route by Al vacancies has doubts, which its own record lists."]}, "run_times": ["r²SCAN relaxation of the perfect supercell, in our DFT code (108 atoms): 83 s on 16 vCPUs (AMD EPYC).", "r²SCAN single points at the full cutoff, on the fine mesh with a search for lower electronic states, and on the coarse mesh, in our DFT code, 3 runs (108 atoms): 33 to 40 s each on one H100.", "single points in PBEsol, RPBE, optB86b-vdW, in our DFT code, 3 runs (108 atoms): 12 to 49 s each on one H100.", "relaxations of a reference crystal or molecule in each functional, in our DFT code, 8 runs (1 to 2 atoms): 6 to 23 s each on 8 vCPUs (AMD EPYC, AMD EPYC 9755, Intel Xeon).", "a search for single sites' forms with the learned potential PET-OMat-S 1.0, which only proposes structures, 2 runs (108 atoms): 58 to 71 s each on 4 vCPUs (AMD EPYC).", "r²SCAN relaxations of one site, in our DFT code, 2 runs (108 atoms): 206 to 731 s each on 8 vCPUs (AMD EPYC 9755)."]}